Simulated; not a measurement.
{"formula": "GaN", "space_group": "P6_3mc", "property": "surface energy and band edges", "of": {"face": "(1 1 -2 0)", "termination": "GaN, with GaN at 1.59 Å beneath it as cut"}, "method": {"name": "r²SCAN on a slab, with HSE06 for the band edges that are marked so", "program": "dft", "known_error": "In our tests on ten faces, ionisation energies were on average 0.4 eV off in HSE06 and 0.8 in r²SCAN, and up to 1.1 and 1.7 too low (MgO), and seven faces' affinities 0.3 and 0.4 eV off on average, and up to 0.9 and 1.2; the surface energy is untested."}, "notes": ["The band edges are the crystal's own, and leave out the face's states in the gap.", "The cut breaks 14.0 Ga–N (1.95 Å) bonds per nm², for the two new faces together.", "The slab is bare and stoichiometric. A learned potential (PET-OMat) chose its cut and starting positions, from which r²SCAN relaxed it, with its middle held. A reconstruction may have been missed.", "The remaining notes are on the crystal's structure and ground state.", "The gap in r²SCAN is typically 20 to 30% too narrow, by our tests."], "values": {"surface_energy_J_per_m2": 1.96, "ionisation_energy_eV": 6.03, "electron_affinity_eV": 3.68, "ionisation_energy_hse06_eV": 6.46, "electron_affinity_hse06_eV": 3.26, "gap_at_face_eV": 2.23, "empty_surface_states_below_conduction_bottom_eV": 0.12, "tensile_surface_stress_averaged_over_directions_N_per_m": -0.8, "outer_atoms_move_out_from_slab_middle_A": {"Ga": -0.21, "N": 0.01}}, "measured": ["The measured electron affinity is 3.3 eV, on the clean (0001) face, by ultraviolet photoemission (Wu and Kahn, Applied Surface Science, 2000).", "The measured electron affinity is 4.06 eV, on the (10-10) face, by scanning tunnelling spectroscopy (quoted by Auzelle et al., arXiv:1908.03376, 2019).", "A measured value depends on the face, and on how clean and flat the surface was.", "Measured on GaN (wurtzite, P63mc): electron affinity 4.1 eV (298 K).", "Measured on GaN (P63mc): electron affinity 4.1 eV.", "Measured on GaN (P63mc): ionisation energy 7.5 eV (p-type; sum of electron affinity and band gap)."], "structure": {"cell": {"a": 3.183, "c": 5.183}, "sites": [["Ga", "2b", "1/3", "2/3", 0], ["N", "2b", "1/3", "2/3", 0.3769]], "relaxed_in": "r²SCAN", "starting_structure": "a calculated one from the Materials Project", "slab": {"atoms": 44, "thickness_A": 17.5, "surface_cell": {"a": 5.18, "b": 5.51, "gamma": 90.0}}}, "ground_state": {"method": "r²SCAN", "program": "dft", "energy_above_hull_meV_per_atom": 0, "magnetic_order": "none"}, "run_times": {"this_property": ["The learned potential PET-OMat, first guess at the structure, which DFT may not use (4 atoms): 8 s on 4 vCPUs (Intel Xeon).", "The learned potential PET-OMat, screening and relaxations of candidate slabs, 3 runs (at most 128 atoms): from 27 s (1 face) to 2.5 min (12 faces) on 16 vCPUs, summing to 3.7 min.", "r²SCAN relaxation in a fixed cell, 6 runs (cell with vacuum): from 18 s (24 atoms, 24 k-points, 3 steps) to 1.9 min (60 atoms, 8 k-points, 4 steps) on 16 vCPUs (AMD EPYC), summing to 4.6 min.", "r²SCAN single point, 10 runs: from 3 s (4 atoms, 252 k-points) to 2.0 min (44 atoms, 16 k-points, cell with vacuum) on 4 vCPUs (AMD EPYC), summing to 5.2 min.", "r²SCAN single point, 2 runs (12 k-points, cell with vacuum): 26 s (40 atoms) and 45 s (60 atoms) on 16 vCPUs.", "r²SCAN single point with band energies, 3 runs (cell with vacuum): from 49 s (32 atoms, 28 k-points, bands at 37 k-points) to 4.1 min (60 atoms, 12 k-points, bands at 22 k-points) on 16 vCPUs, summing to 5.9 min.", "r²SCAN single point with band energies, 2 runs (4 atoms, bands at 1 k-point): 2 s (196 k-points) and 4 s (245 k-points) on 4 vCPUs (AMD EPYC).", "HSE06 single point, 4 runs: from 5 s (4 atoms, 245 k-points) to 3.5 min (40 atoms, 6 k-points, cell with vacuum) on 16 vCPUs, summing to 5.8 min.", "Together these used 6.0 vCPU-hours.", "These runs were for 3 cuts of its faces together."]}}